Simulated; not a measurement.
{"formula": "AgHgSbSe2", "space_group": "P2_1/m", "property": "effective masses", "method": {"name": "r²SCAN+rVV10 without spin–orbit coupling or phonons, as the bare bands' conductivity masses, averaged over each edge's carriers at 300 K", "program": "The DFT code and BoltzTraP2 26.3.1", "known_error": "In our tests against HSE06 with spin–orbit coupling, r²SCAN's mean masses were 8% off for the electrons of 12 semiconductors and 13% off for the holes of nine, which were mostly too light."}, "notes": ["A carrier's mass is the harmonic mean over directions.", "The distance to the next band is the least at one k-point, among the states within 0.1 eV of the edge.", "Spin–orbit coupling on its heavy atoms can change the masses markedly.", "Coordinates of k are in the reciprocal axes of the conventional cell.", "The remaining notes are on the crystal's structure and ground state.", "r²SCAN+rVV10 puts Cu's and Ag's filled d levels too high, so such a compound's gap is typically 0.6 to 1.1 eV too narrow, and can close."], "caution": "Some of these results are doubtful; see the notes after them.", "structure": {"cell": {"a": 5.651, "b": 5.695, "c": 8.904, "beta": 97.4}, "sites": [["Ag", "2e", 0.074, 0.25, 0.1286], ["Hg", "2e", 0.5443, 0.25, 0.0712], ["Sb", "2e", 0.2049, 0.25, 0.6331], ["Se", "2e", 0.8761, 0.25, 0.3958], ["Se", "2e", 0.9081, 0.25, 0.8275]], "relaxed_in": "r²SCAN+rVV10", "starting_structure": "a calculated one from the Alexandria database"}, "values": {"electron_mass_mₑ": 0.3, "electron_masses_by_direction_mₑ": {"along b": 0.12, "normal to the ab plane": 1.0, "along a": 2.1}, "electron_density_of_states_mass_mₑ": 2.3, "effective_density_of_conduction_states_at_300_K_per_cm3": 8.8e+19, "conduction_bottom_at": "near k = (0.5, 0.46, 0)", "distance_to_the_next_conduction_band_eV": 0.1, "hole_mass_mₑ": 0.34, "hole_masses_by_direction_mₑ": {"at 16° from the normal to the ab plane": 0.18, "along b": 0.42, "at 16° from a": 0.92}, "hole_density_of_states_mass_mₑ": 0.44, "effective_density_of_valence_states_at_300_K_per_cm3": 7.3e+18, "valence_top_at": "zone-boundary point k = (0, 0, 0.5)", "distance_to_the_next_valence_band_eV": 0.96}, "ground_state": {"method": "r²SCAN+rVV10", "program": "dft", "energy_above_hull_meV_per_atom": 128, "magnetic_order": "none"}, "notes_on_the_results": {"notes": ["HSE06 puts the conduction bottom near k = (0.5, 0.39, −0.49), so the electrons' masses may differ from these.", "The interpolation failed our checks on a uniform k-mesh of 200 points, so these masses are from one of 560, with any finer points near the band edges.", "The remaining notes are on the crystal's structure and ground state.", "Started from a learned potential's guess instead, DFT relaxes the crystal into another form, with space group P2_1/m and 24.63 Å³ per atom, which is 86 meV per atom lower, and which the energy above the hull doesn't count."]}, "run_times": {"this_property": ["r²SCAN+rVV10 single point with band energies, 12 runs (10 atoms, 90 k-points): from 10 s (bands at 63 k-points) to 38 s (bands at 766 k-points) on 16 vCPUs (AMD EPYC), summing to 4.1 min.", "r²SCAN+rVV10 single point with band energies, 2 runs (10 atoms, 90 k-points, bands at 1 k-point): 14 to 15 s each on 4 vCPUs (AMD EPYC).", "BoltzTraP2, band interpolation and Boltzmann transport (10 atoms, 6 bands, 687 irreducible k-points): 24 s on 4 vCPUs (Intel Xeon).", "BoltzTraP2, band interpolation and Boltzmann transport (10 atoms, 6 bands, 1,927 irreducible k-points): 2.8 min on 32 vCPUs (AMD EPYC).", "Together these used 2.7 vCPU-hours."]}}